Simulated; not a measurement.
{"formula": "Eu2CrSnO6", "space_group": "Fm-3m", "property": "band gap", "method": {"name": "HSE06, without phonons or spin–orbit coupling", "program": "dft", "known_error": "In our tests HSE06 and r²SCAN disagreed on which magnets are half-metals, as on Co₂MnSi and Co₂FeSi, and we have no test of one spin's gap against measurement."}, "notes": ["HSE06 exaggerates a metal's splitting of the spins, and can make a half-metal of one that really has no such gap, or no moments.", "The calculation keeps the crystal's symmetry, so it could miss a gap that needs orbitals or charges to order, or atoms to pair.", "The remaining notes are on the crystal's structure and ground state.", "r²SCAN can make the volume of a compound of divalent Eu 5% too small.", "r²SCAN+U can choose the wrong magnetic order, or give one to a crystal that really has none."], "caution": "The crystal's structure or ground state is in some doubt; see the notes after the results.", "values": {"band_gap_eV": 0.0, "gap_of_one_spin_eV": 5.91, "sizes_of_the_largest_moments_within_atomic_spheres_μB": {"Eu": 6.48, "Cr": 2.38}}, "structure": {"cell": {"a": 7.895}, "sites": [["Eu", "8c", 0.25, 0.25, 0.25], ["Cr", "4a", 0, 0, 0], ["Sn", "4b", 0.5, 0.5, 0.5], ["O", "24e", 0.2458, 0, 0]], "relaxed_in": "r²SCAN+U (U = 1 eV on Cr)", "starting_structure": "a calculated one from the Alexandria database"}, "ground_state": {"method": "r²SCAN+U", "program": "dft", "energy_above_hull_meV_per_atom": 72, "band_gap_eV": 0.0, "band_gap_with_spin_orbit_eV": 0.0, "magnetic_order": "ferromagnetic"}, "notes_on_the_results": {"notes": ["The bands touch, cross or nearly do, so any gap is under 0.05 eV.", "The band edges aren't followed once the gap has closed, so how far the bands overlap or have crossed is unknown.", "It is a half-metal in HSE06: the minority spin has a gap of 5.91 eV, with the Fermi level about 2.0 eV above the gap's lower edge.", "In r²SCAN+U it is a half-metal too.", "The remaining notes are on the crystal's structure and ground state.", "r²SCAN puts europium's filled 4f states too high, which often closes a gap, and then makes its magnetic order unreliable. In that functional the crystal's electrons nearly fill whole bands, so the real one may well be a semiconductor."]}, "run_times": {"this_property": ["HSE06 single point with band energies, 2 runs (10 atoms, 5×5×5 k-mesh, bands at 9 k-points, spin-polarised): 42 to 47 s each on 16 vCPUs (Intel Xeon).", "PBEsol+U single point, 2 runs (10 atoms, 3×3×3 k-mesh, spin-polarised): 6 s each on 4 vCPUs (Intel Xeon).", "PBEsol+U search for the lowest filling of the orbitals (10 atoms, 3×3×3 k-mesh, spin-polarised, light settings): 34 s on 4 vCPUs (Intel Xeon).", "Together these used 27 vCPU-minutes."]}}